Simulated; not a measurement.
{"formula": "Nd3TaO7", "space_group": "C222_1", "property": "orbital make-up of the electronic states", "method": {"name": "r²SCAN, with Löwdin's projections of the states", "program": "our DFT code", "known_error": "In our tests on 61 crystals, our DFT code and VASP agreed within 0.05 eV on a centre and 1 point on a share nine times in ten, but another choice of orbitals often changes a share by 10 to 60% of itself, and typically moves a centre by 0.1 eV, or by 0.3 for an early metal's d and 0.7 for a metal's p."}, "notes": ["Our DFT code projects the states on free atoms' orbitals, made orthogonal by Löwdin's method, and our own script averages over energy, so counts and shares are approximate.", "A shell's centre is the mean energy of the middle 80% of its filled states, over all its element's atoms, and its marks are the means around their 10% and 90% points. Its count includes its share of the bonds, so a formally empty shell has one too.", "What a shell has below the lowest energy that is counted, as in the 2s bands of N, O and F, is left out, so its count can be short.", "Energies are from the valence-band top, and states are counted down to −12 eV. A shell may have gaps between its marks, so its centre is a mean and needn't be a level. Weight in a distant band can pull a mark far out, and the centre too.", "The shares of the highest filled and the lowest empty state are means over any states that are degenerate with them. Those within 0.3 eV can differ, since a flatter band nearby can outweigh that state.", "The rest of the states lies in shells that aren't named, such as most elements' outer s, or in no orbital, as between the atoms. Most metals' empty p shells aren't projected on, so their neighbours' counts and shares take in part of that weight.", "The d shell of Nd is wide enough to take in part of the neighbours' states, so its weight in the filled states can be too high.", "These states are calculated without spin–orbit coupling, which would split Ta 5d.", "The remaining notes are on the crystal's structure and ground state.", "Nd is calculated as trivalent, with its 4f electrons held in the core, so their moment and levels are left out. Its PAW file is pslibrary's, regenerated with an added f projector that was set by agreement with VASP.", "The gap in r²SCAN is usually too narrow, but the 4f levels that are left out, above all Pr's and Tb's, can really lie inside a wide gap, and make the real one narrower still.", "With spin–orbit coupling a gap in r²SCAN is usually too narrow, so it needn't be nearer the real one than the gap without.", "The ground state's values with spin–orbit coupling are our DFT code's without it, plus the changes that VASP finds in r²SCAN, since our DFT code can't add it with our PAW files that hold 4f electrons in the core."], "caution": "The crystal's structure or ground state is in some doubt; see the notes after the results.", "values": {"filled_shells": {"Nd 5d": {"electrons_per_atom": 1.2, "centre_eV": -2.28, "lower_mark_eV": -3.8, "upper_mark_eV": -0.9}, "Ta 5d": {"electrons_per_atom": 2.3, "centre_eV": -3.69, "lower_mark_eV": -4.8, "upper_mark_eV": -2.1}, "O 2p": {"electrons_per_atom": 4.9, "centre_eV": -1.9, "lower_mark_eV": -3.9, "upper_mark_eV": -0.6}}, "shares_within_0.3_eV_of_the_valence_band_top_percent": {"O 2p": 93, "Nd 5d": 3, "the rest": 4}, "shares_within_0.3_eV_of_the_conduction_band_bottom_percent": {"Ta 5d": 74, "O 2p": 14, "Nd 5d": 10, "the rest": 3}, "shares_of_the_highest_filled_state_percent": {"O 2p": 96, "Nd 5d": 1, "the rest": 3}, "shares_of_the_lowest_empty_state_percent": {"Ta 5d": 77, "Nd 5d": 11, "O 2p": 10, "the rest": 1}}, "structure": {"cell": {"a": 7.766, "b": 10.863, "c": 7.665}, "sites": [["Nd", "4a", -0.0335, 0, 0], ["Nd", "8c", 0.2326, 0.2689, 0.2588], ["Ta", "4a", 0.4985, 0, 0], ["O", "4b", 0, 0.1368, 0.25], ["O", "4b", 0, 0.442, 0.25], ["O", "4b", 0, 0.8704, 0.25], ["O", "8c", 0.1735, 0.3744, 0.5396], ["O", "8c", 0.1988, 0.3796, 0.9778]], "relaxed_in": "r²SCAN", "starting_structure": "a measured one from the Crystallography Open Database"}, "ground_state": {"method": "r²SCAN", "program": "our DFT code", "energy_above_hull_meV_per_atom": 0, "magnetic_order_without_4f_moments": "none"}, "notes_on_the_results": {"notes": ["The remaining notes are on the crystal's structure and ground state.", "The ground state's band edges weren't searched for again with spin–orbit coupling, so its gap with that may be too wide."]}, "run_times": {"this_property": ["Our DFT code, r²SCAN single point with density of states (22 atoms, 4×4×4 k-mesh, 648-point k-mesh for the density of states): 86 s on 16 vCPUs (AMD EPYC)."]}}